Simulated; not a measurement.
{"formula": "CaYCuTeSe2", "space_group": "Cmcm", "property": "point defect", "of": {"defect": "Li on Ca's site"}, "method": {"name": "r²SCAN+rVV10 supercell at one k-point, searched from several starting structures in PBEsol, corrected for its size, and set against HSE06's band edges", "program": "VASP 6.6.1, with our DFT code for the band edges and the permittivity, and pydefect 0.10.1 for the correction", "known_error": "Twenty-four acceptors' levels were 0.26 eV from measured ones on average, and mostly too deep; formation energies were 0.5 eV off for Schottky and Frenkel pairs, nearly all in halides, and a like calculation of neutral oxygen vacancies was 0.8 eV off."}, "notes": ["Charges from +1 to −1 were calculated, in a supercell of 60 atoms whose images lie 11.1 Å apart. There, at one mean-value k-point, away from Γ, VASP relaxed eight defect structures with PBEsol, and then, with r²SCAN+rVV10, the best at each charge that the defect held. A relaxation stops, often at its first step in the second functional, once it is predicted to gain under 4 meV more in the first or 8 meV in the second, and that gain is counted. One that runs out of steps may have up to 50 meV left. The size correction (after Kumagai and Oba) uses a static permittivity of 13.1 to 17.3 by axis.", "Only the nearest neighbours are listed, so longer bonds may be left out.", "The remaining notes are on the crystal's structure and ground state.", "r²SCAN+rVV10 puts Cu's and Ag's filled d levels too high, so such a compound's gap is typically 0.6 to 1.1 eV too narrow, and can close."], "caution": "Some of these results are doubtful; see the notes after them.", "structure": {"cell": {"a": 4.034, "b": 13.549, "c": 11.07}, "sites": [["Ca", "4c", 0, 0.2187, 0.25], ["Y", "4a", 0, 0, 0], ["Cu", "4c", 0, 0.5242, 0.25], ["Te", "4c", 0, 0.9013, 0.25], ["Se", "8f", 0, 0.3648, 0.5766]], "relaxed_in": "r²SCAN+rVV10", "starting_structure": "a calculated one from the Open Quantum Materials Database"}, "values": {"host_band_gap_eV": 1.47, "stable_charges": [0, -1], "transition_levels": [{"charges": "0/-1", "above_valence_band_eV": 0.03, "below_conduction_band_eV": 1.44, "kind": "shallow acceptor"}], "formation_energy_with_fermi_level_at_valence_band_top_eV": {"0": 0.82, "-1": 0.85}, "formation_energy_with_fermi_level_in_mid_gap_eV": 0.11, "growth_for_these_energies": {"favours_the_defect": "most", "chemical_potentials_from_elements_at_0_K_eV": {"Li": -1.86, "Ca": -3.66}, "in_equilibrium_with": ["the phases into which the crystal would decompose, in its place", "elemental Cu", "solid CaTe from the Materials Project", "solid Cu₇Te₄ from OQMD", "solid CaY₂Se₄ (structure by analogy)", "solid LiYSe₂ from the Materials Project"]}}, "ground_state": {"method": "r²SCAN+rVV10", "program": "our DFT code", "energy_above_hull_meV_per_atom": 41, "magnetic_order": "none"}, "notes_on_the_results": {"notes": ["Aligned by the mean electrostatic potential, HSE06's valence-band top lies 0.36 eV below r²SCAN+rVV10's, and its conduction-band bottom 0.11 eV above r²SCAN+rVV10's, whose gap is 1.00 eV with the supercell's settings. These values leave out spin–orbit coupling, which narrows the ground state's gap by 0.07 eV. Unless it is said below, a deep level stays put while those edges move, so its depth changes by that edge's shift.", "The level (0/−1) is shallow: no deeper state of its hole was found by a search that began in PBEsol, and a hydrogen-like model with a calculated band mass of 0.56 free-electron masses binds it by roughly 0.032 eV.", "At a charge of −1, it has 4 Se at 2.89 Å, 2 Cu at 3.05 Å and 2 Te at 3.43 Å, where Ca had 4 Se at 3.01 Å, 2 Te at 3.19 Å and 2 Cu at 3.32 Å, and lies 0.4 Å off the site.", "These energies put the crystal 41 meV per atom above its competing phases of other formulas, so it is taken as level with them, which narrows the chemical potentials' range or fixes them.", "With the Fermi level less than 0.62 eV below the conduction-band bottom its energy is below zero, so it would form until it had pushed the Fermi level back."]}, "run_times": {"this_property": ["Our DFT code, r²SCAN single point, 2 runs (12 atoms): 12 s (40 k-points) and 36 s (144 k-points) on 4 vCPUs (AMD EPYC).", "Our DFT code, r²SCAN single point with band energies, 2 runs (12 atoms, 40 k-points): 16 s (bands at 4 k-points) and 27 s (bands at 52 k-points) on 4 vCPUs (AMD EPYC).", "Our DFT code, HSE06 single point with band energies (12 atoms, 81 k-points, bands at 1 k-point): 2.6 min on 16 vCPUs (AMD EPYC).", "Our DFT code, r²SCAN single point with band energies (12 atoms, 96 k-points, bands at 4 k-points): 21 s on 4 vCPUs (Intel Xeon).", "Our DFT code, r²SCAN DFPT Γ-point phonons, permittivity and Born charges with their ground state (12 atoms, 96 k-points, further k-points of its own for the field's response): 2.7 min on 16 vCPUs (Intel Xeon).", "pydefect, finite-size charge corrections, 7 runs: 2 s each on 4 vCPUs (AMD EPYC), summing to 14 s.", "Its runs, timed or not, include those on the perfect crystal, and any on an element, but not those behind its hull of competing phases."]}}